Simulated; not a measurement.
{"formula": "Y2MoO6", "space_group": "C2/c", "property": "core-level shift in X-ray photoemission", "of": {"line": "Y 3d", "reference": "yttrium, in space group 194"}, "method": {"name": "r²SCAN without spin–orbit coupling, with a core electron taken out of one atom in a supercell of 72 atoms, and the valence electrons relaxed (ΔSCF). Our own script subtracts the reference crystal's result", "program": "VASP 6.6.1, with our DFT code and pydefect 0.10.1 for a charged supercell's images", "known_error": "In our tests on 16 lines of oxides with a gap, 11 shifts were 0.4 to 1.5 eV above the measured ones, by 1.1 on average, and the others, which were Ti's and those of the narrow-gap Bi₂O₂Se, were up to 0.8 below them."}, "notes": ["The hole leaves the supercell charged. The screening part includes a correction of +0.49 eV for its periodic images, with the electrons' permittivity of 4.2 to 4.5 that our DFT code gives in r²SCAN.", "Counted from the valence band's top, as the known error's measurements of such crystals are too, a shift tells as much of that top as of the atom's charge. Counted from the Fermi level, as most spectra are, the line would lie higher by up to that top's real distance from the conduction band. The top is r²SCAN's, whose error differs between kinds of state, so a small shift between two crystals with unlike tops may be the functional's.", "The sites of Y are numbered as the structure lists them, and a value without a site is the mean over its atoms.", "A positive shift is a higher binding energy than the reference's. The initial-state part is from the level's depth in the ground state, and the screening part is positive where the hole is screened less well than in the reference. Satellites, vibrations and surfaces are left out.", "The level's depth is from the crystal's own cell, and the screening part from two runs of the supercell with the same settings, with the hole and without. There the hole's atom is a species of its own, and the others may have softer PAW files.", "The reference was calculated at its measured structure.", "The remaining notes are on the crystal's structure and ground state.", "The gap in r²SCAN is typically 20 to 30% too narrow, by our tests."], "values": {"binding_energy_from_the_valence_band_top_eV": 155.37, "binding_energy_shift_eV": -0.43, "initial_state_part_eV": -2.78, "screening_part_eV": 2.35, "binding_energy_from_the_valence_band_top_by_site_eV": {"Y1": 154.78, "Y2": 155.89, "Y3": 155.41}, "binding_energy_shift_by_site_eV": {"Y1": -1.02, "Y2": 0.09, "Y3": -0.39}, "initial_state_part_by_site_eV": {"Y1": -3.39, "Y2": -2.24, "Y3": -2.74}, "screening_part_by_site_eV": {"Y1": 2.37, "Y2": 2.33, "Y3": 2.34}, "counted_from": "the valence band's top", "reference_counted_from": "the Fermi level"}, "structure": {"cell": {"a": 16.382, "b": 11.033, "c": 5.353, "beta": 108.42}, "sites": [["Y", "4e", 0, 0.1076, 0.25], ["Y", "4e", 0, 0.6359, 0.25], ["Y", "8f", 0.1679, 0.1162, 0.8788], ["Mo", "8f", 0.1544, 0.3594, 0.4398], ["O", "8f", 0.0722, 0.2356, 0.5835], ["O", "8f", 0.08, 0.4683, 0.4872], ["O", "8f", 0.0917, 0.0187, 0.0784], ["O", "8f", 0.1061, 0.2799, 0.1339], ["O", "8f", 0.2279, 0.2963, 0.7411], ["O", "8f", 0.2354, 0.448, 0.3642]], "relaxed_in": "r²SCAN", "starting_structure": "a measured one from the Crystallography Open Database"}, "ground_state": {"method": "r²SCAN", "program": "our DFT code", "energy_above_hull_meV_per_atom": 0, "magnetic_order": "none"}, "run_times": {"this_property": ["Our DFT code, r²SCAN DFPT permittivity and Born charges with their ground state (36 atoms, 45 k-points, 45-point k-mesh for the density and further k-points of its own for the field's response): 26 s on 16 vCPUs (AMD EPYC).", "pydefect, image-charge correction: 1 s on 4 vCPUs (AMD EPYC).", "Its runs, timed or not, include those on its reference."]}}